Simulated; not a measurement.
{"formula": "Ba4In2O7", "space_group": "Cmcm", "property": "infrared spectrum", "method": {"name": "r²SCAN+rVV10, from the harmonic vibrations at Γ and the Born charges, with the response to a field in r²SCAN", "program": "dft", "known_error": "In our tests of r²SCAN on 200 measured infrared and Raman lines of 41 crystals, half of the frequencies were within 1.6% and nine in ten within 7%, soft ones worst, but no intensity was compared with a measurement."}, "notes": ["By symmetry, the optical modes are 12Ag + 12B1g + 3B2g + 12B3g, seen in Raman spectra alone; 11B1u + 11B2u + 11B3u, seen in infrared spectra alone; and 3Au, seen in neither.", "Only a few kinds of bond are examined in naming a mode's motion, so it may also stretch others.", "The lines are at their harmonic, transverse frequencies, and a negative one is imaginary. Stability away from Γ wasn't calculated. Intensities are areas, averaged over directions and for a mole of the formula as it's written. A relative one has the largest as 100, and is null where symmetry forbids the line. Brackets give the direction of the field that is absorbed. Only the main shares of the kinetic energy are given.", "The remaining notes are on the crystal's structure and ground state.", "The gap of an oxide of Zn, Cd, In or tetravalent Sn in r²SCAN+rVV10 is often half the real one."], "caution": "The crystal's structure or ground state is in some doubt; see the notes after the results.", "structure": {"cell": {"a": 5.9, "b": 27.827, "c": 5.913}, "sites": [["Ba", "4c", 0, 0.0483, 0.25], ["Ba", "4c", 0, 0.1857, 0.25], ["Ba", "4c", 0, 0.3135, 0.25], ["Ba", "4c", 0, 0.4473, 0.25], ["In", "4c", 0, 0.611, 0.25], ["In", "4c", 0, 0.8754, 0.25], ["O", "4c", 0, 0.5369, 0.25], ["O", "4c", 0, 0.7941, 0.25], ["O", "4c", 0, 0.9545, 0.25], ["O", "16h", 0.2429, 0.3714, 0.5068]], "relaxed_in": "r²SCAN+rVV10", "starting_structure": "a calculated one from the Alexandria database"}, "values": {"infrared_active_lines": 33, "strongest_line_cm-1": null, "as_calculated_for_the_unstable_structure": {"strongest_line_cm-1": 279, "its_intensity_km_per_mol": 1734, "total_intensity_km_per_mol": 8667, "highest_polar_longitudinal_frequency_cm-1": 686, "lines": [{"frequency_cm-1": -51, "symmetry": "B1g", "relative_intensity": null, "raman_active": true, "kinetic_energy": "O 53%, Ba 44%"}, {"frequency_cm-1": -47, "symmetry": "B1u (∥ c)", "relative_intensity": 10, "raman_active": false, "kinetic_energy": "O 58%, Ba 39%"}, {"frequency_cm-1": -33, "symmetry": "B3u (∥ a)", "relative_intensity": 11, "raman_active": false, "kinetic_energy": "Ba 53%, O 45%"}, {"frequency_cm-1": -25, "symmetry": "B3g", "relative_intensity": null, "raman_active": true, "kinetic_energy": "Ba 60%, O 38%"}, {"frequency_cm-1": 19, "symmetry": "B3g", "relative_intensity": null, "raman_active": true, "kinetic_energy": "Ba 62%, In 25%"}, {"frequency_cm-1": 22, "symmetry": "B1g", "relative_intensity": null, "raman_active": true, "kinetic_energy": "Ba 66%, In 23%"}, {"frequency_cm-1": 57, "symmetry": "B1u (∥ c)", "relative_intensity": 5, "raman_active": false, "kinetic_energy": "Ba 91%"}, {"frequency_cm-1": 69, "symmetry": "B3g", "relative_intensity": null, "raman_active": true, "kinetic_energy": "Ba 91%"}, {"frequency_cm-1": 70, "symmetry": "B3u (∥ a)", "relative_intensity": 7, "raman_active": false, "kinetic_energy": "Ba 91%"}, {"frequency_cm-1": 70, "symmetry": "B1g", "relative_intensity": null, "raman_active": true, "kinetic_energy": "Ba 84%"}, {"frequency_cm-1": 74, "symmetry": "B1u (∥ c)", "relative_intensity": 0, "raman_active": false, "kinetic_energy": "Ba 82%, O 17%"}, {"frequency_cm-1": 75, "symmetry": "B1g", "relative_intensity": null, "raman_active": true, "kinetic_energy": "Ba 94%"}, {"frequency_cm-1": 80, "symmetry": "B3u (∥ a)", "relative_intensity": 0, "raman_active": false, "kinetic_energy": "Ba 83%, O 16%"}, {"frequency_cm-1": 82, "symmetry": "Ag", "relative_intensity": null, "raman_active": true, "kinetic_energy": "Ba 55%, In 31%"}, {"frequency_cm-1": 82, "symmetry": "B3g", "relative_intensity": null, "raman_active": true, "kinetic_energy": "Ba 86%"}, {"frequency_cm-1": 91, "symmetry": "Ag", "relative_intensity": null, "raman_active": true, "kinetic_energy": "Ba 92%"}, {"frequency_cm-1": 98, "symmetry": "B2u (∥ b)", "relative_intensity": 1, "raman_active": false, "kinetic_energy": "Ba 93%"}, {"frequency_cm-1": 107, "symmetry": "B1u (∥ c)", "relative_intensity": 30, "raman_active": false, "kinetic_energy": "Ba 41%, O 38%, In 21%"}, {"frequency_cm-1": 109, "symmetry": "B3u (∥ a)", "relative_intensity": 28, "raman_active": false, "kinetic_energy": "Ba 44%, O 35%, In 21%"}, {"frequency_cm-1": 111, "symmetry": "B1g", "relative_intensity": null, "raman_active": true, "kinetic_energy": "O 51%, Ba 32%, In 18%"}, {"frequency_cm-1": 117, "symmetry": "Ag", "relative_intensity": null, "raman_active": true, "kinetic_energy": "Ba 92%"}, {"frequency_cm-1": 118, "symmetry": "B1u (∥ c)", "relative_intensity": 1, "raman_active": false, "kinetic_energy": "O 50%, Ba 47%"}, {"frequency_cm-1": 120, "symmetry": "B3g", "relative_intensity": null, "raman_active": true, "kinetic_energy": "Ba 35%, In 35%, O 30%"}, {"frequency_cm-1": 122, "symmetry": "B1g", "relative_intensity": null, "raman_active": true, "kinetic_energy": "Ba 41%, O 37%, In 22%"}, {"frequency_cm-1": 123, "symmetry": "B2u (∥ b)", "relative_intensity": 3, "raman_active": false, "kinetic_energy": "Ba 89%"}, {"frequency_cm-1": 138, "symmetry": "Ag", "relative_intensity": null, "raman_active": true, "kinetic_energy": "Ba 73%, In 25%"}, {"frequency_cm-1": 140, "symmetry": "B2u (∥ b)", "relative_intensity": 0, "raman_active": false, "kinetic_energy": "Ba 89%"}, {"frequency_cm-1": 143, "symmetry": "B1u (∥ c)", "relative_intensity": 3, "raman_active": false, "kinetic_energy": "O 78%, Ba 16%"}, {"frequency_cm-1": 143, "symmetry": "B3u (∥ a)", "relative_intensity": 2, "raman_active": false, "kinetic_energy": "O 67%, Ba 29%"}, {"frequency_cm-1": 146, "symmetry": "B2u (∥ b)", "relative_intensity": 6, "raman_active": false, "kinetic_energy": "In 59%, Ba 34%"}, {"frequency_cm-1": 149, "symmetry": "B2g", "relative_intensity": null, "raman_active": true, "kinetic_energy": "O 100%"}, {"frequency_cm-1": 150, "symmetry": "Au", "relative_intensity": null, "raman_active": false, "kinetic_energy": "O 100%"}, {"frequency_cm-1": 153, "symmetry": "Ag", "relative_intensity": null, "raman_active": true, "kinetic_energy": "In 66%, Ba 32%"}, {"frequency_cm-1": 155, "symmetry": "B3u (∥ a)", "relative_intensity": 1, "raman_active": false, "kinetic_energy": "O 67%, Ba 20%"}, {"frequency_cm-1": 161, "symmetry": "B3g", "relative_intensity": null, "raman_active": true, "kinetic_energy": "O 60%, Ba 39%"}, {"frequency_cm-1": 168, "symmetry": "B2u (∥ b)", "relative_intensity": 5, "raman_active": false, "kinetic_energy": "In 71%, Ba 25%"}, {"frequency_cm-1": 169, "symmetry": "B1g", "relative_intensity": null, "raman_active": true, "kinetic_energy": "O 70%, Ba 20%"}, {"frequency_cm-1": 174, "symmetry": "Ag", "relative_intensity": null, "raman_active": true, "kinetic_energy": "In 50%, Ba 47%"}, {"frequency_cm-1": 174, "symmetry": "B1u (∥ c)", "relative_intensity": 10, "raman_active": false, "kinetic_energy": "O 48%, In 42%"}, {"frequency_cm-1": 179, "symmetry": "B3g", "relative_intensity": null, "raman_active": true, "kinetic_energy": "O 79%, In 18%"}, {"frequency_cm-1": 180, "symmetry": "B3u (∥ a)", "relative_intensity": 12, "raman_active": false, "kinetic_energy": "O 56%, In 39%"}, {"frequency_cm-1": 186, "symmetry": "B3g", "relative_intensity": null, "raman_active": true, "kinetic_energy": "O 61%, In 29%"}, {"frequency_cm-1": 187, "symmetry": "B1g", "relative_intensity": null, "raman_active": true, "kinetic_energy": "O 64%, In 30%"}, {"frequency_cm-1": 197, "symmetry": "B2g", "relative_intensity": null, "raman_active": true, "kinetic_energy": "O 100%"}, {"frequency_cm-1": 197, "symmetry": "Au", "relative_intensity": null, "raman_active": false, "kinetic_energy": "O 100%"}, {"frequency_cm-1": 246, "symmetry": "B3u (∥ a)", "relative_intensity": 40, "raman_active": false, "kinetic_energy": "O 50%, In 47%"}, {"frequency_cm-1": 248, "symmetry": "B1g", "relative_intensity": null, "raman_active": true, "kinetic_energy": "O 62%, In 34%"}, {"frequency_cm-1": 250, "symmetry": "B1u (∥ c)", "relative_intensity": 34, "raman_active": false, "kinetic_energy": "In 61%, O 33%"}, {"frequency_cm-1": 252, "symmetry": "B3g", "relative_intensity": null, "raman_active": true, "kinetic_energy": "O 48%, In 47%"}, {"frequency_cm-1": 258, "symmetry": "B1g", "relative_intensity": null, "raman_active": true, "kinetic_energy": "O 51%, In 41%"}, {"frequency_cm-1": 261, "symmetry": "B1u (∥ c)", "relative_intensity": 7, "raman_active": false, "kinetic_energy": "O 84%"}, {"frequency_cm-1": 269, "symmetry": "B3u (∥ a)", "relative_intensity": 6, "raman_active": false, "kinetic_energy": "O 59%, In 32%"}, {"frequency_cm-1": 271, "symmetry": "B3g", "relative_intensity": null, "raman_active": true, "kinetic_energy": "O 64%, In 28%"}, {"frequency_cm-1": 274, "symmetry": "B1u (∥ c)", "relative_intensity": 32, "raman_active": false, "kinetic_energy": "O 82%, In 17%"}, {"frequency_cm-1": 274, "symmetry": "B3g", "relative_intensity": null, "raman_active": true, "kinetic_energy": "O 94%"}, {"frequency_cm-1": 279, "symmetry": "B2u (∥ b)", "relative_intensity": 100, "raman_active": false, "kinetic_energy": "O 77%, In 18%", "motion": "stretches In–O"}, {"frequency_cm-1": 281, "symmetry": "B1g", "relative_intensity": null, "raman_active": true, "kinetic_energy": "O 89%"}, {"frequency_cm-1": 282, "symmetry": "B3u (∥ a)", "relative_intensity": 25, "raman_active": false, "kinetic_energy": "O 93%"}, {"frequency_cm-1": 312, "symmetry": "Ag", "relative_intensity": null, "raman_active": true, "kinetic_energy": "O 98%", "motion": "stretches In–O"}, {"frequency_cm-1": 346, "symmetry": "B2u (∥ b)", "relative_intensity": 5, "raman_active": false, "kinetic_energy": "O 99%"}, {"frequency_cm-1": 391, "symmetry": "Ag", "relative_intensity": null, "raman_active": true, "kinetic_energy": "O 98%"}, {"frequency_cm-1": 406, "symmetry": "B2u (∥ b)", "relative_intensity": 0, "raman_active": false, "kinetic_energy": "O 98%"}, {"frequency_cm-1": 408, "symmetry": "Ag", "relative_intensity": null, "raman_active": true, "kinetic_energy": "O 91%"}, {"frequency_cm-1": 421, "symmetry": "Ag", "relative_intensity": null, "raman_active": true, "kinetic_energy": "O 95%", "motion": "stretches In–O"}, {"frequency_cm-1": 434, "symmetry": "B2u (∥ b)", "relative_intensity": 2, "raman_active": false, "kinetic_energy": "O 97%", "motion": "stretches In–O"}, {"frequency_cm-1": 460, "symmetry": "Au", "relative_intensity": null, "raman_active": false, "kinetic_energy": "O 100%", "motion": "stretches In–O"}, {"frequency_cm-1": 460, "symmetry": "B2g", "relative_intensity": null, "raman_active": true, "kinetic_energy": "O 100%", "motion": "stretches In–O"}, {"frequency_cm-1": 581, "symmetry": "Ag", "relative_intensity": null, "raman_active": true, "kinetic_energy": "O 93%", "motion": "stretches In–O"}, {"frequency_cm-1": 593, "symmetry": "B2u (∥ b)", "relative_intensity": 33, "raman_active": false, "kinetic_energy": "O 94%", "motion": "stretches In–O"}, {"frequency_cm-1": 600, "symmetry": "B3u (∥ a)", "relative_intensity": 40, "raman_active": false, "kinetic_energy": "O 93%", "motion": "stretches In–O"}, {"frequency_cm-1": 600, "symmetry": "B1g", "relative_intensity": null, "raman_active": true, "kinetic_energy": "O 93%", "motion": "stretches In–O"}, {"frequency_cm-1": 601, "symmetry": "B1u (∥ c)", "relative_intensity": 40, "raman_active": false, "kinetic_energy": "O 93%", "motion": "stretches In–O"}, {"frequency_cm-1": 601, "symmetry": "B3g", "relative_intensity": null, "raman_active": true, "kinetic_energy": "O 93%", "motion": "stretches In–O"}, {"frequency_cm-1": 684, "symmetry": "Ag", "relative_intensity": null, "raman_active": true, "kinetic_energy": "O 100%", "motion": "stretches In–O"}, {"frequency_cm-1": 686, "symmetry": "B2u (∥ b)", "relative_intensity": 0, "raman_active": false, "kinetic_energy": "O 100%", "motion": "stretches In–O"}]}}, "ground_state": {"method": "r²SCAN+rVV10", "program": "dft", "energy_above_hull_meV_per_atom": 89, "magnetic_order": "none"}, "notes_on_the_results": {"notes": ["No line or strength counts as a value, since the structure is unstable.", "The Born charges, as means over directions and each element's atoms, are 2.63 for Ba, 3.15 for In and −2.40 for O. A line's dipole needn't follow from the mean Born charges, since their principal values run from 2.19 to 3.37 for In and from −3.03 to −1.87 for O.", "An imaginary frequency means that in r²SCAN+rVV10 the crystal would distort along that vibration. Moving the atoms along the vibration at 51i cm⁻¹ would lower the space group to P2_1/m.", "The remaining notes are on the crystal's structure and ground state.", "Learned potentials relaxed some other structures of this formula and put them higher, and DFT didn't calculate them, so one may still be lower."]}, "run_times": {"this_property": ["r²SCAN+rVV10 finite-difference Γ-point phonons with their ground state (26 atoms, 30 k-points): 2.5 min on 16 vCPUs (AMD EPYC).", "r²SCAN DFPT permittivity and Born charges with their ground state (26 atoms, 30 k-points, further k-points of its own for the field's response): 4 s on one H100 GPU.", "Together these used 40 vCPU-minutes and 4 s of an H100."]}}